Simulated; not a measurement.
{"formula": "TlSbCl6", "space_group": "C2/c", "property": "Bader charges", "method": {"name": "r²SCAN+rVV10, with Bader's analysis of the density", "program": "our DFT code", "known_error": "In our tests on over 100 crystals, our DFT code's and VASP's mean charges of an element differed by 0.01 e in the median, and by about 0.3 e at most, in perchlorates, where our DFT code's match a calculation with all the electrons."}, "notes": ["A Bader charge is not an oxidation state: in a salt it's usually smaller, and in an alloy it also counts how the atoms share the space.", "Our own script averages the atoms' charges, and gives any maximum of the density on a bond between two like atoms of a non-metal or metalloid to those atoms.", "The values leave out spin–orbit coupling.", "The remaining notes are on the crystal's structure and ground state.", "Without spin–orbit coupling, the gap in r²SCAN+rVV10 of a halide of Tl or Pb is typically about 10% too narrow."], "caution": "The crystal's structure or ground state is in some doubt; see the notes after the results.", "structure": {"cell": {"a": 11.847, "b": 6.16, "c": 11.852, "beta": 101.05}, "sites": [["Tl", "4e", 0, 0.4179, 0.25], ["Sb", "4c", 0.25, 0.25, 0], ["Cl", "8f", 0.0757, 0.1033, 0.8896], ["Cl", "8f", 0.1458, 0.433, 0.5345], ["Cl", "8f", 0.2092, 0.0868, 0.1705]], "relaxed_in": "r²SCAN+rVV10", "starting_structure": "a calculated one from the Alexandria database"}, "values": {"mean_charges_e": {"Tl": 0.82, "Sb": 2.35, "Cl": -0.53}, "mean_basin_volumes_Å3": {"Tl": 31.1, "Sb": 12.2, "Cl": 28.1}}, "ground_state": {"method": "r²SCAN+rVV10", "program": "our DFT code", "energy_above_hull_meV_per_atom": 0, "magnetic_order": "none"}, "notes_on_the_results": {"notes": ["The remaining notes are on the crystal's structure and ground state.", "The crystal's relaxation moved far from the starting structure."]}, "run_times": {"this_property": ["Our DFT code, r²SCAN+rVV10 single point with Bader charges (16 atoms, 98 k-points): 16 s on 16 vCPUs (Intel Xeon)."]}}